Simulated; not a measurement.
{"formula": "BaSrZn2F8", "space_group": "I-4", "property": "band gap", "method": {"name": "HSE06, without phonons or spin–orbit coupling, but for the values that name the coupling", "program": "dft"}, "structure": {"cell": {"a": 5.549, "c": 12.07}, "sites": [["Ba", "2a", 0, 0, 0], ["Sr", "2c", 0, 0.5, 0.25], ["Zn", "2b", 0, 0, 0.5], ["Zn", "2d", 0, 0.5, 0.75], ["F", "8g", 0.1422, 0.2528, 0.4136], ["F", "8g", 0.1651, 0.751, 0.828]], "relaxed_in": "r²SCAN", "starting_structure": "a calculated one from the Alexandria database"}, "values": {"band_gap_eV": 7.43, "gap_type": "direct", "valence_top_at": "Γ", "conduction_bottom_at": "Γ", "least_direct_gap_eV": 7.43, "band_gap_with_spin_orbit_eV": 7.42}, "ground_state": {"method": "r²SCAN", "program": "dft", "energy_above_hull_meV_per_atom": 45, "band_gap_eV": 5.74, "magnetic_order": "none"}, "notes_on_the_results": {"notes": ["The gap with spin–orbit coupling is HSE06's, less the 0.01 eV that the coupling takes from the gap in r²SCAN on this structure."], "on_the_method": {"known_error": "In our tests on 19 halides to which it gave over 6 eV, HSE06 was 2 eV narrower than the measured gap on average."}}, "run_times": {"this_property": ["HSE06 single point with band energies (12 atoms, 32 k-points, bands at 2 k-points): 20 s on 16 vCPUs (AMD EPYC).", "r²SCAN+SOC single point with band energies (12 atoms, 4×4×4 k-mesh, with a search for the band edges over many further k-points): 26 s on 16 vCPUs (AMD EPYC).", "Together these used 12 vCPU-minutes.", "Of these, the runs added for a study of the band edges with spin–orbit coupling (methods run: r²SCAN+SOC) used 6.9 vCPU-minutes.", "A calculation may also rest on runs that weren't added for it."]}}